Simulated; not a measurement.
{"material": "amorphous SiO₂/largely crystalline HfO₂ with an oxide layer of 75% Nb and 25% Ac", "family": "dipole layers between amorphous silica and largely crystalline hafnia", "design": {"dopant": "Ac", "codopant": "Nb", "share": 75}, "added_cations_1e14_per_cm2": {"Ac": 1.81, "Nb": 5.44}, "method": "Learned potentials made this structure. NEP89 quenched the two films, and PET-MAD relaxed them, and then, with every mass set to 25 u, melted the middle of the stack at 5000 K, held it at 3200 K for 4.5 ps, cooled it to 1400 K in 9 ps and then to 100 K, and relaxed it. r²SCAN at 500 eV (PAW, Γ point, dipole correction) then relaxed it for up to 12 steps, towards 0.12 eV/Å. Atoms tagged 0 stayed where the potentials put them, and those tagged 2 moved as one body. The undoped stacks' and crystalline oxides' values were calculated beforehand in the DFT code, with the same PAW files. A threshold shift is the vacuum step of a blank, which is the same stack with a layer of HfO₂, less this stack's.", "check_against_measurements": "This method missed its check: for six elements, differences between mean shifts were 0.32 V off, where 0.25 was allowed and predicting no change gives 0.44. That supports a large change's direction, and not its size. The other quantities are unchecked. No measured shift was compared for Ac. No measured shift was compared for Nb.", "limits": "There is no silicon channel, gate metal or fixed charge, and the layer was put at the interface by hand. The potentials have no explicit long-range electrostatics. PET-MAD's energies favour large dipoles more than r²SCAN's do, so it probably exaggerates differences between layers. The slab's free faces can set its gap. The melt's height is fixed by an assumed volume for each oxide, which the added thickness mostly repeats.", "note": "This is one small glass. Its step scatters from glass to glass by 0.6 to 1.2 V, depending on the layer, so only the mean of many is a prediction. A state's shares are as the DFT code divides it among the atoms, and another division would give other shares.", "zero_of_the_shifts": "The blank only adds HfO₂ to HfO₂, which should shift nothing, yet its vacuum step lies 0.26 ± 0.05 V from that of the stack with no layer, for an unknown cause. So the zero of these shifts is unsure by about that much, and those from the blank were mostly more negative than the measured ones. This layer's mean shift is negative from the blank and positive from the stack with no layer, so the calculation doesn't show which way it moves a threshold.", "threshold_shift_of_all_cells_V": {"mean": -0.181, "standard_error": 0.074, "cells": 128, "mean_from_the_stack_with_no_layer": 0.084}, "r2SCAN": {"vacuum_step_hafnia_less_silica_eV": -1.206, "slab_gap_eV": 3.239, "highest_filled_state_shares": {"O": 0.96, "Si": 0.0, "Hf": 0.04, "Nb": 0.0, "Ac": 0.0}, "lowest_empty_state_shares": {"O": 0.32, "Si": 0.01, "Hf": 0.03, "Nb": 0.64, "Ac": 0.0}, "threshold_shift_V": -0.387, "largest_force_left_eV_per_angstrom": 0.063, "dopants": {"Ac": {"effective_coordination_number": 6.13, "oxygen_bond_angstrom": 2.556, "share_of_its_oxygens_on_Si": 0.31, "share_of_its_oxygens_on_Hf": 0.46}, "Nb": {"effective_coordination_number": 4.36, "oxygen_bond_angstrom": 1.897, "share_of_its_oxygens_on_Si": 0.4, "share_of_its_oxygens_on_Hf": 0.44}}, "Si_O_Si_bridges": 40, "oxygens_on_one_Si": 16, "O_O_bonds": 0}, "structure_from_the_learned_potentials": {"cell_angstrom": [10.5, 10.5, 30.0], "elements": "O O O Si O Si O Si O O O Si Si O Si O Si O O Si O O O Si Si O O O Si Si O Si O Si O Si O Si O Si O O Si O Si O O O O Si O O O O O O O O O O Si O Si O Si O O O O O Si O O O O O Hf O Hf Hf Hf Hf O O O O Hf O O Hf O O Hf O O Hf O O Hf O O O Hf O O O O Hf O Hf Hf O O O Hf O Hf O Hf O Hf O O Hf O O O O O O O O O O Hf Hf O Hf O Hf O O Hf O Nb O Nb O O O O Ac Nb O O Ac O O O O O Nb Nb O O O O O Nb O", "tags": "00010110010111000001011011011100011010101001101101001010110000110101000111112111221121212222221222112111212122122211121211122221211211212212211211111111111111111111111111", "positions_angstrom": [[5.747, 2.725, 7.738], [1.735, 3.892, 5.769], [0.318, 4.396, 7.916], [6.475, 2.815, 9.191], [6.294, 5.914, 7.598], [4.374, 4.772, 13.922], [1.256, 3.807, 10.306], [0.259, 4.372, 6.288], [9.318, 0.576, 5.507], [4.525, 4.511, 12.324], [5.131, 6.697, 5.502], [8.205, 0.489, 10.576], [0.69, 4.988, 9.359], [9.519, 1.886, 17.95], [8.843, 1.992, 6.168], [10.344, 5.91, 5.885], [7.461, 5.685, 8.7], [9.013, 8.357, 6.147], [1.593, 8.544, 7.871], [6.839, 8.211, 10.649], [6.5, 4.325, 5.547], [5.503, 8.821, 9.981], [5.218, 2.078, 12.817], [5.953, 2.95, 6.149], [1.611, 7.835, 9.313], [6.547, 8.155, 12.274], [3.918, 0.04, 8.734], [9.969, 5.611, 10.247], [10.201, 6.956, 11.162], [4.182, 8.94, 9.096], [9.634, 3.344, 5.678], [9.035, 6.769, 6.349], [1.346, 0.962, 8.54], [1.53, 3.087, 11.72], [0.361, 2.066, 12.178], [6.416, 5.857, 5.968], [0.266, 8.127, 10.175], [2.049, 9.017, 6.389], [5.32, 3.124, 10.289], [10.226, 0.905, 8.571], [7.147, 6.718, 9.989], [4.352, 7.884, 7.841], [3.193, 3.701, 6.497], [1.742, 6.215, 9.153], [6.192, 8.723, 13.777], [0.735, 9.336, 5.531], [2.94, 8.426, 10.02], [7.485, 8.277, 14.739], [9.304, 1.963, 7.737], [4.529, 3.012, 11.678], [8.743, 6.346, 7.922], [9.842, 10.011, 7.844], [1.038, 6.68, 12.139], [4.4, 3.028, 5.584], [7.915, 9.404, 10.376], [3.531, 5.275, 6.978], [3.776, 3.464, 14.728], [1.596, 4.109, 13.025], [7.236, 1.981, 5.832], [2.794, 10.474, 6.496], [9.833, 9.723, 6.244], [7.792, 6.409, 5.394], [9.986, 0.699, 19.093], [4.929, 1.642, 16.127], [3.943, 6.858, 6.604], [9.7, 0.839, 10.071], [7.516, 4.09, 9.017], [8.965, 7.159, 12.099], [2.828, 7.73, 5.791], [3.059, 2.506, 7.619], [2.815, 0.906, 7.849], [7.192, 1.46, 9.728], [2.38, 5.899, 20.5], [2.65, 8.626, 20.754], [1.587, 4.712, 15.712], [9.562, 4.899, 17.045], [0.504, 5.603, 24.176], [6.116, 0.509, 20.336], [7.303, 2.226, 20.443], [0.418, 6.249, 16.592], [2.255, 8.267, 23.071], [7.503, 5.604, 24.176], [1.593, 7.411, 15.183], [7.333, 3.231, 16.083], [7.505, 6.856, 22.592], [7.751, 8.391, 18.72], [9.254, 8.267, 23.074], [5.673, 8.6, 21.009], [7.502, 4.132, 22.788], [5.751, 3.016, 23.078], [0.503, 9.382, 22.788], [9.252, 4.456, 24.603], [7.505, 0.351, 24.182], [7.502, 1.605, 22.6], [8.52, 3.511, 13.194], [0.504, 0.35, 24.182], [5.758, 9.704, 24.603], [2.254, 4.454, 24.605], [9.84, 7.908, 19.042], [0.137, 2.381, 14.84], [7.506, 9.385, 22.785], [4.781, 6.104, 19.55], [3.195, 7.289, 19.144], [4.291, 8.997, 18.824], [5.748, 1.648, 24.554], [5.679, 3.311, 21.0], [2.252, 6.896, 24.543], [0.726, 4.949, 20.798], [5.753, 6.899, 24.546], [4.002, 5.603, 24.174], [4.788, 10.467, 17.451], [4.0, 4.13, 22.786], [9.252, 9.702, 24.606], [9.255, 1.646, 24.554], [2.257, 2.382, 19.078], [9.671, 5.842, 19.787], [3.549, 7.854, 15.596], [2.251, 1.644, 24.556], [9.237, 4.065, 18.751], [5.751, 4.458, 24.6], [4.151, 9.976, 20.603], [7.313, 3.328, 18.75], [8.254, 0.86, 12.157], [2.251, 3.013, 23.081], [0.503, 6.855, 22.59], [4.004, 6.856, 22.59], [2.256, 9.701, 24.601], [8.507, 0.966, 14.933], [9.256, 6.897, 24.548], [9.205, 8.473, 20.893], [0.752, 3.902, 19.063], [0.503, 1.603, 22.599], [2.308, 3.371, 20.986], [3.823, 3.704, 18.85], [9.252, 3.016, 23.08], [4.104, 4.601, 20.603], [4.0, 1.604, 22.598], [5.756, 8.267, 23.072], [7.0, 6.226, 16.777], [4.006, 0.351, 24.181], [4.008, 9.383, 22.787], [9.113, 3.251, 20.823], [7.421, 9.393, 20.458], [0.503, 4.13, 22.788], [4.488, 1.218, 14.382], [1.172, 7.138, 18.315], [8.047, 1.692, 16.594], [2.664, 1.257, 14.253], [5.752, 5.081, 14.64], [2.057, 2.25, 17.02], [5.802, 8.801, 16.784], [7.885, 5.841, 13.723], [1.376, 5.907, 13.78], [10.162, 5.931, 14.537], [3.686, 6.712, 17.164], [5.385, 4.427, 17.125], [3.012, 2.454, 11.515], [3.693, 0.891, 19.087], [3.321, 5.993, 14.134], [10.212, 9.762, 18.437], [0.837, 1.182, 19.753], [1.84, 2.857, 15.326], [7.428, 7.939, 16.759], [4.97, 7.817, 14.248], [6.84, 0.613, 17.459], [3.555, 9.815, 16.023], [8.638, 0.601, 20.029], [9.424, 7.615, 16.95], [9.308, 1.942, 13.352], [5.691, 10.255, 13.942]]}, "structure_after_r2SCAN": {"cell_angstrom": [10.5, 10.5, 30.0], "elements": "O O O Si O Si O Si O O O Si Si O Si O Si O O Si O O O Si Si O O O Si Si O Si O Si O Si O Si O Si O O Si O Si O O O O Si O O O O O O O O O O Si O Si O Si O O O O O Si O O O O O Hf O Hf Hf Hf Hf O O O O Hf O O Hf O O Hf O O Hf O O Hf O O O Hf O O O O Hf O Hf Hf O O O Hf O Hf O Hf O Hf O O Hf O O O O O O O O O O Hf Hf O Hf O Hf O O Hf O Nb O Nb O O O O Ac Nb O O Ac O O O O O Nb Nb O O O O O Nb O", "tags": "00010110010111000001011011011100011010101001101101001010110000110101000111112111221121212222221222112111212122122211121211122221211211212212211211111111111111111111111111", "positions_angstrom": [[5.747, 2.725, 7.738], [1.735, 3.892, 5.769], [0.318, 4.396, 7.916], [6.489, 2.808, 9.18], [6.294, 5.914, 7.598], [4.398, 4.751, 13.861], [1.236, 3.791, 10.295], [0.259, 4.372, 6.288], [9.318, 0.576, 5.507], [4.523, 4.489, 12.264], [5.131, 6.697, 5.502], [8.207, 0.478, 10.538], [0.692, 4.986, 9.359], [9.665, 1.793, 17.851], [8.843, 1.992, 6.168], [10.344, 5.91, 5.885], [7.461, 5.685, 8.7], [9.013, 8.357, 6.147], [1.593, 8.544, 7.871], [6.867, 8.223, 10.608], [6.5, 4.325, 5.547], [5.526, 8.833, 9.945], [5.23, 2.054, 12.78], [5.953, 2.95, 6.149], [1.628, 7.829, 9.309], [6.575, 8.205, 12.217], [3.918, 0.04, 8.734], [9.958, 5.618, 10.216], [10.204, 6.97, 11.124], [4.191, 8.944, 9.092], [9.634, 3.344, 5.678], [9.035, 6.769, 6.349], [1.346, 0.962, 8.54], [1.555, 3.048, 11.69], [0.422, 1.986, 12.145], [6.416, 5.857, 5.968], [0.274, 8.139, 10.141], [2.049, 9.017, 6.389], [5.338, 3.106, 10.266], [10.226, 0.905, 8.571], [7.138, 6.713, 9.974], [4.352, 7.884, 7.841], [3.193, 3.701, 6.497], [1.753, 6.208, 9.154], [6.247, 8.741, 13.727], [0.735, 9.336, 5.531], [2.956, 8.42, 10.019], [7.546, 8.292, 14.668], [9.304, 1.963, 7.737], [4.539, 2.984, 11.645], [8.743, 6.346, 7.922], [9.842, 10.011, 7.844], [1.054, 6.652, 12.06], [4.4, 3.028, 5.584], [7.943, 9.4, 10.287], [3.531, 5.275, 6.978], [3.826, 3.446, 14.688], [1.635, 4.065, 12.992], [7.236, 1.981, 5.832], [2.794, 10.474, 6.496], [9.833, 9.723, 6.244], [7.792, 6.409, 5.394], [10.129, 0.625, 18.994], [4.979, 1.636, 16.114], [3.943, 6.858, 6.604], [9.706, 0.852, 10.065], [7.516, 4.09, 9.017], [8.967, 7.214, 12.042], [2.828, 7.73, 5.791], [3.059, 2.506, 7.619], [2.815, 0.906, 7.849], [7.198, 1.439, 9.676], [2.518, 5.801, 20.388], [2.786, 8.523, 20.681], [1.653, 4.705, 15.613], [9.686, 4.847, 16.965], [0.652, 5.509, 24.066], [6.236, 0.432, 20.206], [7.438, 2.144, 20.319], [0.517, 6.231, 16.509], [2.403, 8.173, 22.961], [7.651, 5.51, 24.066], [1.664, 7.4, 15.101], [7.433, 3.112, 15.93], [7.652, 6.762, 22.482], [7.862, 8.325, 18.635], [9.401, 8.173, 22.964], [5.812, 8.523, 20.906], [7.649, 4.038, 22.678], [5.898, 2.922, 22.968], [0.65, 9.288, 22.678], [9.4, 4.362, 24.493], [7.652, 0.257, 24.072], [7.649, 1.511, 22.49], [8.59, 3.469, 13.096], [0.651, 0.256, 24.072], [5.906, 9.61, 24.494], [2.401, 4.359, 24.496], [9.947, 7.84, 18.948], [0.142, 2.41, 14.796], [7.654, 9.29, 22.675], [4.912, 5.998, 19.42], [3.324, 7.198, 19.045], [4.394, 8.914, 18.741], [5.896, 1.554, 24.445], [5.834, 3.235, 20.892], [2.399, 6.802, 24.434], [0.861, 4.864, 20.703], [5.901, 6.804, 24.436], [4.15, 5.509, 24.064], [4.901, 10.403, 17.373], [4.148, 4.036, 22.676], [9.399, 9.608, 24.496], [9.403, 1.552, 24.445], [2.378, 2.301, 18.963], [9.814, 5.76, 19.706], [3.626, 7.833, 15.517], [2.398, 1.549, 24.447], [9.383, 3.997, 18.651], [5.898, 4.364, 24.49], [4.279, 9.889, 20.507], [7.476, 3.196, 18.61], [8.237, 0.829, 12.115], [2.399, 2.919, 22.971], [0.651, 6.761, 22.481], [4.151, 6.762, 22.481], [2.404, 9.607, 24.492], [8.645, 0.853, 14.845], [9.403, 6.802, 24.438], [9.336, 8.396, 20.798], [0.888, 3.825, 18.966], [0.651, 1.509, 22.489], [2.449, 3.28, 20.887], [3.958, 3.594, 18.761], [9.399, 2.921, 22.97], [4.237, 4.504, 20.495], [4.148, 1.51, 22.489], [5.904, 8.173, 22.962], [7.158, 6.192, 16.593], [4.153, 0.256, 24.072], [4.156, 9.289, 22.678], [9.244, 3.167, 20.721], [7.555, 9.323, 20.366], [0.651, 4.036, 22.679], [4.526, 1.213, 14.37], [1.285, 7.079, 18.238], [8.183, 1.609, 16.489], [2.7, 1.254, 14.201], [5.779, 5.072, 14.568], [2.107, 2.219, 16.931], [5.833, 8.667, 16.724], [7.916, 5.806, 13.675], [1.418, 5.9, 13.708], [10.216, 5.946, 14.465], [3.756, 6.646, 17.054], [5.504, 4.386, 17.036], [3.031, 2.423, 11.442], [3.801, 0.801, 18.993], [3.362, 5.987, 14.048], [10.37, 9.681, 18.36], [0.97, 1.108, 19.68], [1.866, 2.838, 15.24], [7.521, 7.921, 16.662], [5.024, 7.814, 14.16], [6.979, 0.463, 17.289], [3.653, 9.806, 15.941], [8.773, 0.52, 19.923], [9.523, 7.574, 16.866], [9.351, 1.89, 13.283], [5.745, 10.266, 13.932]]}, "run_times": ["melt and quench of 2 cells with the learned potential PET-MAD, 64 runs (170 atoms): 3,037 to 6,193 s each on 4 vCPUs (AMD EPYC, Intel Xeon).", "r²SCAN relaxation, 128 runs (170 atoms): 350 to 2,711 s each on 16 vCPUs (AMD EPYC, Intel Xeon).", "HSE06 single point, 4 runs (170 atoms): 1,071 to 3,193 s each on 16 vCPUs (AMD EPYC, Intel Xeon)."]}